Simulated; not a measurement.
{"formula": "CaTa4N6", "space_group": "Cmcm", "property": "orbital make-up of the electronic states", "method": {"name": "r²SCAN, with Löwdin's projections of the states", "program": "our DFT code", "known_error": "In our tests on 61 crystals, our DFT code and VASP agreed within 0.05 eV on a centre and 1 point on a share nine times in ten, but another choice of orbitals often changes a share by 10 to 60% of itself, and typically moves a centre by 0.1 eV, or by 0.3 for an early metal's d and 0.7 for a metal's p."}, "notes": ["Our DFT code projects the states on free atoms' orbitals, made orthogonal by Löwdin's method, and our own script averages over energy, so counts and shares are approximate.", "A shell's centre is the mean energy of the middle 80% of its filled states, over all its element's atoms, and its marks are the means around their 10% and 90% points. Its count includes its share of the bonds, so a formally empty shell has one too.", "What a shell has below the lowest energy that is counted, as in the 2s bands of N, O and F, is left out, so its count can be short.", "Energies are from the Fermi level, and states are counted down to −12 eV. A shell may have gaps between its marks, so its centre is a mean and needn't be a level. Weight in a distant band can pull a mark far out, and the centre too.", "Densities of states are of both spins, and are converged to about 5%, except beside narrow peaks and in dips. Those at the Fermi level are averaged over about 0.1 eV, so beside a steep edge they take in its tail.", "The rest of the states lies in shells that aren't named, such as most elements' outer s, or in no orbital, as between the atoms. Most metals' empty p shells aren't projected on, so their neighbours' counts and shares take in part of that weight.", "The empty d shell of Ca is projected on for the shares, and not for the counts.", "The d shell of Ca is wide enough to take in part of the neighbours' states, so its weight at the Fermi level can be too high.", "These states are calculated without spin–orbit coupling, which would split Ta 5d."], "values": {"filled_shells": {"Ta 5d": {"electrons_per_atom": 3.0, "centre_eV": -4.74, "lower_mark_eV": -7.4, "upper_mark_eV": -0.6}, "N 2p": {"electrons_per_atom": 4.2, "centre_eV": -4.9, "lower_mark_eV": -7.3, "upper_mark_eV": -2.4}}, "states_at_the_fermi_level_per_eV_per_atom": 0.16, "mean_states_per_eV_per_atom_in_ranges_from_the_fermi_level": {"−1.5 to 0 eV": 0.22, "−0.3 to 0 eV": 0.19, "0 to 0.3 eV": 0.13, "0 to 1.5 eV": 0.25}, "shares_at_the_fermi_level_percent": {"Ta 5d": 72, "N 2p": 23, "Ca 3d": 1, "the rest": 4}, "states_at_the_fermi_level_per_eV_per_atom_of_its_element": {"Ca 3d": 0.013, "Ta 5d": 0.31, "N 2p": 0.068}}, "structure": {"cell": {"a": 3.066, "b": 10.255, "c": 15.952}, "sites": [["Ca", "4c", 0, 0.153, 0.25], ["Ta", "8f", 0, 0.1029, 0.635], ["Ta", "8f", 0, 0.3566, 0.5427], ["N", "4a", 0, 0, 0], ["N", "4c", 0, 0.8358, 0.25], ["N", "8f", 0, 0.2695, 0.0914], ["N", "8f", 0, 0.4649, 0.6528]], "relaxed_in": "r²SCAN", "starting_structure": "a calculated one from the Alexandria database"}, "ground_state": {"method": "r²SCAN", "program": "our DFT code", "energy_above_hull_meV_per_atom": 59, "magnetic_order": "none"}, "notes_on_the_results": {"notes": ["Within 1.5 eV of the Fermi level the density of states, per eV and atom and averaged over about 0.1 eV, is highest (0.41) at −0.50 eV. It stays above half of that from −0.97 to −0.23 eV. Within 1.5 eV of the Fermi level it is lowest (0.058) at the lower end of that range."]}, "run_times": {"this_property": ["Our DFT code, r²SCAN single point with density of states, 2 runs (22 atoms, 432 k-points, 2,420-point k-mesh for the density of states): 1.9 to 2.5 min each on 16 vCPUs (Intel Xeon).", "Of these, the runs added for the analysis of the shells (methods run: r²SCAN) used 41 vCPU-minutes.", "Of these, the runs added for the analysis of the Fermi level (methods run: r²SCAN) used 30 vCPU-minutes.", "A calculation may also rest on runs that weren't added for it."]}}